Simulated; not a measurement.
{"formula": "Cu2MnI4", "space_group": "P-42m", "property": "refractive index and optical absorption", "method": {"name": "r²SCAN+U+rVV10 by independent particles, moved to HSE06's gap, without excitons, local fields, phonons or spin–orbit coupling", "program": "dft", "known_error": "We have no test on magnets, and in our tests on 54 other crystals with direct gaps over 1.2 eV, it missed the refractive index measured below the gap by 3% on average."}, "notes": ["In a magnet one shift for all transitions is crude, and those within an ion's own shell, which colour many such crystals, are missing. If p, d or f levels of I form a band edge, spin–orbit coupling mixes them, which can shrink the spread between polarisations.", "Spin–orbit coupling, which is left out, narrows the band gap by an estimated 0.13 eV, and may move the onsets by as much.", "The onsets share the error of HSE06's gap. In our tests on 44 magnetic insulators of 3d metals, HSE06 missed the measured gap, mostly an edge of absorption, by 0.7 eV on average, and was usually too wide.", "The remaining notes are on the crystal's structure and ground state.", "r²SCAN binds monovalent Cu in halides too weakly against divalent Cu and the metal, by 0.3 to 0.5 eV for each Cu atom in our tests against measurement. So it makes the real CuCl, CuBr and CuI unstable, and halides with less Cu too stable.", "In our tests on five chlorides and bromides, the gap in r²SCAN with a U was up to 1.5 eV too narrow.", "With spin–orbit coupling a gap in r²SCAN+U+rVV10 is usually too narrow, so it needn't be nearer the real one than the gap without.", "r²SCAN+U+rVV10 can choose the wrong magnetic order, or give one to a crystal that really has none."], "values": {"refractive_index_at_long_wavelengths": 2.17, "electronic_permittivity": 4.7, "refractive_index_at_589_nm": 2.27, "birefringence_at_long_wavelengths": 0.002, "birefringence_at_589_nm": 0.003, "abbe_number": 15, "onset_of_direct_absorption_at_1_per_μm_eV": 3.28, "onset_above_band_gap_eV": 0.03, "onset_of_direct_absorption_at_10_per_μm_eV": 3.74, "direct_absorption_at_589_nm_per_μm": 0, "efficiency_of_an_ideal_solar_cell_0.5_μm_thick_by_direct_absorption_percent": 2.3}, "structure": {"cell": {"a": 6.044, "c": 6.019}, "sites": [["Cu", "2e", 0.5, 0, 0], ["Mn", "1b", 0.5, 0.5, 0.5], ["I", "4n", 0.2368, 0.2368, 0.2467]], "relaxed_in": "r²SCAN+U+rVV10 (U = 1.7 eV on Mn)", "starting_structure": "a calculated one from the Alexandria database"}, "ground_state": {"method": "r²SCAN+U+rVV10", "program": "dft", "energy_above_hull_meV_per_atom": 45, "magnetic_order": "antiferromagnetic"}, "notes_on_the_results": {"notes": ["Every transition is moved up by 0.99 eV, which makes the least direct gap 3.25 eV, as in HSE06. That is also its band gap.", "The transition across r²SCAN+U+rVV10's least direct gap is allowed: its Kane energy 2|p|²/m is 1.95 eV, as a mean over polarisations (2.9 across c and 0.00 along c). That is summed over the 2 transitions within about 0.03 eV of the lowest. Another strong transition lies only 0.10 eV higher, and isn't counted.", "Some polarisation reaches 1 per μm at 3.27 eV, and at 3.36 eV all of them do, a spread of 0.09 eV. By axis, it is first reached at 3.27 eV across c and 3.36 eV along c.", "Up to 10 eV, the mean ε₂, smoothed by 0.1 eV, has peaks of 5.0 at 6.1 eV and 9.0 at 8.1 eV."]}, "run_times": {"this_property": ["HSE06 single point (14 atoms, 16 k-points, spin-polarised): 25 s on 16 vCPUs (AMD EPYC).", "r²SCAN+U+rVV10 single point with independent-particle optics (14 atoms, 90 k-points, 45-point k-mesh for the optics, 208 bands, k·p interpolation between the k-points, spin-polarised): 2.4 min on 16 vCPUs (Intel Xeon).", "r²SCAN+U+rVV10 single point with independent-particle optics (14 atoms, 90 k-points, 1 k-point for the optics, 38 empty bands, spin-polarised): 52 s on 16 vCPUs (Intel Xeon).", "Together these used 58 vCPU-minutes."]}}